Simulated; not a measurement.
{"formula": "Sr3Ca5Mn8O24", "space_group": "P4/mmm", "property": "refractive index and optical absorption", "method": {"name": "r²SCAN+U by independent particles, moved to HSE06's gap, without excitons, local fields, phonons or spin–orbit coupling", "program": "dft", "known_error": "We have no test on magnets, and in our tests on 54 other crystals with direct gaps over 1.2 eV, it missed the refractive index measured below the gap by 3% on average."}, "notes": ["The onsets share the error of HSE06's gap. In our tests on 44 magnetic insulators of 3d metals, HSE06 missed the measured gap, mostly an edge of absorption, by 0.7 eV on average, and was usually too wide.", "The remaining notes are on the crystal's structure and ground state.", "In our tests on oxides, the gap in r²SCAN with a U missed measured ones by 0.5 eV on average, and was about as often too wide as too narrow.", "r²SCAN+U can choose the wrong magnetic order, or give one to a crystal that really has none."], "caution": "Some of these results are doubtful; see the notes after them.", "structure": {"cell": {"a": 7.54, "c": 7.446}, "sites": [["Sr", "1a", 0, 0, 0], ["Sr", "2f", 0, 0.5, 0], ["Ca", "1b", 0, 0, 0.5], ["Ca", "1c", 0.5, 0.5, 0], ["Ca", "1d", 0.5, 0.5, 0.5], ["Ca", "2e", 0, 0.5, 0.5], ["Mn", "8r", 0.2517, 0.2517, 0.2527], ["O", "4j", 0.2282, 0.2282, 0], ["O", "4k", 0.2808, 0.2808, 0.5], ["O", "8s", 0.2526, 0, 0.2844], ["O", "8t", 0.2536, 0.5, 0.2243]], "relaxed_in": "r²SCAN+U (U = 1.7 eV on Mn)", "starting_structure": "a calculated one from the Materials Project"}, "values": {"refractive_index_at_long_wavelengths": 2.6, "electronic_permittivity": 6.74, "refractive_index_at_589_nm": 2.96, "refractive_index_at_589_nm_by_polarisation": {"across c": 2.97, "along c": 2.95}, "birefringence_at_long_wavelengths": 0.012, "birefringence_at_589_nm": 0.025, "abbe_number": null, "onset_of_direct_absorption_at_1_per_μm_eV": 2.44, "onset_above_band_gap_eV": 0.33, "onset_of_direct_absorption_at_10_per_μm_eV": 2.62, "direct_absorption_at_589_nm_per_μm": 0, "efficiency_of_an_ideal_solar_cell_0.5_μm_thick_by_direct_absorption_percent": 12.3}, "ground_state": {"method": "r²SCAN+U", "program": "dft", "energy_above_hull_meV_per_atom": 44, "magnetic_order": "antiferromagnetic"}, "notes_on_the_results": {"notes": ["Every transition is moved up by 1.06 eV, which makes the least direct gap 2.11 eV, as in HSE06. That is also its band gap. The calculated cell is nearly 4 copies of a smaller one, whose bands it folds together, so the least direct gap here may be an indirect gap of that smaller cell.", "The transition across r²SCAN+U's least direct gap, at Γ in this cell's folded zone, is forbidden or nearly so: its Kane energy 2|p|²/m is under 0.01 eV. The first transition at that point whose mean Kane energy is 1 eV or more lies 0.53 eV higher.", "Direct absorption that is under 1 per μm, but can still matter in a thick piece, begins at the least direct gap of 2.11 eV.", "The polarisations' onsets lie close together: their spread, from where one reaches 1 per μm to where all do, is 0.06 eV.", "Up to 9 eV, the mean ε₂, smoothed by 0.1 eV, has peaks of 8.6 at 3.3 eV and 8.8 at 5.3 eV.", "The mean index rises by 0.7116 from 656 to 486 nm, for an Abbe number of 2.8, which doesn't count, since the crystal absorbs at or near those wavelengths.", "Sunlight (AM1.5G) offers 12.3 mA/cm² above the band gap of 2.11 eV, of which a film 500 nm thick on a mirror, with no reflection at its front, absorbs 7.5. With only the radiative loss of a perfect absorber with that gap, a film's efficiency would be 12.3%. That is as uncertain as the absorption near the edge.", "The shift exceeds the gap that it corrects, so the strength of the absorption near the edge is uncertain. Where that absorption is strong, the index is uncertain too, even at long wavelengths. In a magnet one shift for all transitions is crude, and those within an ion's own shell, which colour many such crystals, are missing."]}, "run_times": {"this_property": ["HSE06 single point with band energies (40 atoms, 3×3×3 k-mesh, bands at 4 k-points, spin-polarised): 84 s on 32 vCPUs (Intel Xeon).", "r²SCAN+U single point with independent-particle optics (40 atoms, 5×5×5 k-mesh, 353 bands, k·p interpolation between the k-points, spin-polarised): 3.5 min on 16 vCPUs (Intel Xeon).", "r²SCAN+U single point with independent-particle optics (40 atoms, 5×5×5 k-mesh, 1 k-point for the optics, 129 empty bands, spin-polarised): 71 s on 16 vCPUs (AMD EPYC).", "Together these used 2.0 vCPU-hours."]}}